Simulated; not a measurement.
{"formula": "BaTeS3", "space_group": "Pnma", "property": "large polarons", "method": {"name": "r²SCAN+rVV10, by Fröhlich's model and Feynman's solution of it, from the band masses, the Born charges and the vibrations at Γ, with the response to a field in r²SCAN", "program": "dft", "known_error": "In our tests on six simple semiconductors and halides, the electrons' coupling lay within 20% of the value that follows from measurements in five (listed by Devreese, arXiv:cond-mat/0004497) and was half of it in CuCl (whose measured phonon we took from memory), and holes, edges of d or f bands and compounds of Pb, Bi or Po weren't tested."}, "notes": ["Spin–orbit coupling is left out. Where an edge is made of the levels of Te, other than s levels, it can change that carrier's mass severalfold, and the other values change with the mass.", "Masses are in electron masses, at the polar phonons' energy from each band edge, and α is the Fröhlich coupling. The model leaves out short-range forces, which can trap a carrier whatever its α.", "Here k is in the reciprocal vectors of the cell that is given.", "The remaining notes are on the crystal's structure and ground state.", "The gap in r²SCAN+rVV10 is typically 20 to 30% too narrow, by our tests."], "structure": {"cell": {"a": 7.435, "b": 6.912, "c": 10.981}, "sites": [["Ba", "4c", 0.245, 0.25, 0.0869], ["Te", "4c", 0.4767, 0.25, 0.7552], ["S", "4c", 0.1309, 0.25, 0.5556], ["S", "8d", 0.1232, 0.514, 0.8416]], "relaxed_in": "r²SCAN+rVV10", "starting_structure": "a calculated one from the Materials Project"}, "values": {"electron_frohlich_coupling": 2.62, "electron_polaron_binding_meV": 58, "electron_polaron_mass_m_e": 2.0, "hole_frohlich_coupling": 2.73, "hole_polaron_binding_meV": 60, "hole_polaron_mass_m_e": 2.3, "mean_longitudinal_polar_phonon_meV": 21}, "ground_state": {"method": "r²SCAN+rVV10", "program": "dft", "energy_above_hull_meV_per_atom": 0, "magnetic_order": "none"}, "notes_on_the_results": {"notes": ["ε∞ is 5.93 and ε₀ is 13.2, and 1/ε∞ − 1/ε₀, as a mean over directions, is 0.0917. The longitudinal polar modes that screen most lie between 7 and 45 meV. One mean stands for them only roughly.", "Electrons, at a point near k = (0.08, 0, 0.37): the conductivity mass is 0.94, and α uses ⟨√m⟩² = 1.2. Summed over the polar modes, α is 2.62, and with a mean phonon of 22 meV the length √(ħ/2mω) is 12.0 Å. The polaron is bound by 58.4 meV, and its mass is 2.0. With the band's anisotropy, the coupling adds to the polaron's mass, to first order, as α = 3.59 would in a round band. By direction and band, the masses run from about 0.48 to 4.2 or more, so one mass stands for them only roughly.", "Holes, at a point near k = (0, 0.42, 0): the conductivity mass is 1.1, and α uses ⟨√m⟩² = 1.3. Summed over the polar modes, α is 2.73, and with a mean phonon of 21 meV the length √(ħ/2mω) is 11.9 Å. The polaron is bound by 59.9 meV, and its mass is 2.3. With the band's anisotropy, the coupling adds to the polaron's mass, to first order, as α = 3.40 would in a round band. By direction and band, the masses run from about 0.58 to 6.1 or more, so one mass stands for them only roughly.", "Each band within 0.12 eV of an edge is calculated out to 0.4 Å⁻¹ from it, and interpolated smoothly between the calculated directions. The conductivity mass is from the carriers' mean squared speed in those bands, by Boltzmann's weights. Their kT is set to two fifths of the phonons' energy, so that a parabolic band's current would be carried at that energy.", "For the coupling and the range of masses, a band is taken as a parabola in each direction, which understates α and the polaron's mass where it flattens further out. Where it doesn't reach the phonons' energy, the parabola is fitted where it comes nearest to that, and is rough. In the coupling, a split-off band counts by its Boltzmann factor at 300 K, or is left out if it's over 0.04 eV away and flat in some direction. A polaron's mass is the conductivity mass times the factor that Feynman's whole solution gives for the ellipsoid that best fits its band."]}, "run_times": {"this_property": ["r²SCAN+rVV10 finite-difference Γ-point phonons with their ground state (20 atoms, 36 k-points): 2.5 min on 16 vCPUs (AMD EPYC).", "r²SCAN DFPT permittivity and Born charges with their ground state (20 atoms, 36 k-points, 75-point k-mesh for the density and further k-points of its own for the field's response): 75 s on 16 vCPUs (AMD EPYC).", "r²SCAN+rVV10 single point with band energies, 2 runs (20 atoms, 24 k-points): 26 s (bands at 98 k-points) and 29 s (bands at 197 k-points) on 16 vCPUs (AMD EPYC).", "r²SCAN+rVV10 single point with band energies (20 atoms, 24 k-points, bands at 1 k-point): 12 s on 4 vCPUs (AMD EPYC).", "Together these used 75 vCPU-minutes."]}}